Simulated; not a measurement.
{"formula": "Sr3PdBi2", "space_group": "Pnma", "property": "electric field gradients and quadrupole couplings", "method": {"name": "r²SCAN+rVV10", "program": "dft", "known_error": "In our tests on 74 crystals, 83 quadrupole couplings of various elements lay typically 10% from the measured ones, and within 25% four times in five, though small ones can be far off."}, "notes": ["The gradients are for atoms at rest. Vzz is the tensor's principal value of largest size. A coupling is the size of eQVzz/h, for the isotope's tabulated quadrupole moment Q (Stone, IAEA, INDC(NDS)-0833, 2021, and for Bi arXiv:2503.19488). A site's number counts its element's sites in the structure's order. The gradients are calculated with harder PAW data than usual, which can change the gradients at elements other than Bi by about a tenth.", "Spin–orbit coupling is left out, which can move the gradients at and beside Bi. In our tests it moved some heavy elements' by next to nothing, and Bi's in Bi₂Se₃ by over half.", "The remaining notes are on the crystal's structure and ground state.", "The ground state's band edges weren't searched for again with spin–orbit coupling, so its gap with that may be too wide. The ground state's two gaps alone don't show whether spin–orbit coupling has inverted the bands.", "Without spin–orbit coupling, the gap in r²SCAN+rVV10 of a compound of Pb, Bi or Po can be far wider than the real one, as it is in PbTe and Bi₂Te₃."], "caution": "Some of these results are doubtful; see the notes after them.", "structure": {"cell": {"a": 13.068, "b": 4.806, "c": 12.607}, "sites": [["Sr", "4c", 0.0531, 0.25, 0.1246], ["Sr", "4c", 0.2289, 0.25, 0.8002], ["Sr", "4c", 0.3837, 0.25, 0.05], ["Pd", "4c", 0.1239, 0.25, 0.3671], ["Bi", "4c", 0.3038, 0.25, 0.4969], ["Bi", "4c", 0.4894, 0.25, 0.8076]], "relaxed_in": "r²SCAN+rVV10", "starting_structure": "a calculated one from the Alexandria database"}, "values": {"sites": {"Sr1": {"Vzz_1e21_V_per_m2": 3.07, "asymmetry": 0.48, "isotope": "87Sr", "quadrupole_coupling_size_MHz": 22.6, "highest_NQR_line_MHz": 3.7}, "Sr2": {"Vzz_1e21_V_per_m2": -5.01, "asymmetry": 0.36, "isotope": "87Sr", "quadrupole_coupling_size_MHz": 37.0, "highest_NQR_line_MHz": 6.09}, "Sr3": {"Vzz_1e21_V_per_m2": 4.85, "asymmetry": 0.11, "isotope": "87Sr", "quadrupole_coupling_size_MHz": 35.8, "highest_NQR_line_MHz": 5.96}, "Pd": {"Vzz_1e21_V_per_m2": null}, "Bi1": {"Vzz_1e21_V_per_m2": -26.1, "asymmetry": 0.78, "Vzz_axis": "along b", "isotope": "209Bi", "quadrupole_coupling_size_MHz": 267, "highest_NQR_line_MHz": 42.2}, "Bi2": {"Vzz_1e21_V_per_m2": -22.5, "asymmetry": 0.95, "Vzz_axis": "at 89° to its shortest bond (to Pd)", "isotope": "209Bi", "quadrupole_coupling_size_MHz": 230, "highest_NQR_line_MHz": 35.3}}}, "ground_state": {"method": "r²SCAN+rVV10", "program": "dft", "energy_above_hull_meV_per_atom": 0, "magnetic_order": "none"}, "notes_on_the_results": {"notes": ["In 10²¹ V/m², Vzz comes out as +19.1 (asymmetry 0.01) at Pd. That isn't given as a value, since it's what is left of large parts that cancel, on which our codes have disagreed.", "By Löwdin's projections, Bi1's p orbital along the axis of Vzz holds 1.36 electrons, and the two across it 1.28 each on average; Bi2's p orbital along the axis of Vzz holds 1.36 electrons, and the two across it 1.27 each on average. These counts move charge from anions to cations, so they compare only between sites with like neighbours, and to about 0.03 electron. In our tests an imbalance of under 0.2 electron followed the gradient poorly.", "Where the asymmetry is near 1, Vzz's sign and axis say little."]}, "run_times": {"this_property": ["r²SCAN+rVV10 single point with electric field gradients (24 atoms, 48 k-points, 800 eV cutoff): 41 s on 16 vCPUs (AMD EPYC).", "r²SCAN+rVV10 single point (24 atoms, 48 k-points): 27 s on 16 vCPUs (AMD EPYC).", "Together these used 18 vCPU-minutes."]}}